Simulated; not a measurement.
{"formula": "HgSe", "space_group": "Fm-3m", "property": "Bader charges", "method": {"name": "r²SCAN, with Bader's analysis of the density", "program": "our DFT code", "known_error": "In our tests on over 100 crystals, our DFT code's and VASP's mean charges of an element differed by 0.01 e in the median, and by about 0.3 e at most, in perchlorates, where our DFT code's match a calculation with all the electrons."}, "notes": ["A Bader charge is not an oxidation state: in a salt it's usually smaller, and in an alloy it also counts how the atoms share the space.", "Our own script averages the atoms' charges, and gives any maximum of the density on a bond between two like atoms of a non-metal or metalloid to those atoms.", "Electrons between the atoms, as in an electride, count as an atom's unless the density has a maximum there.", "The values leave out spin–orbit coupling.", "The remaining notes are on the crystal's structure and ground state.", "A real form can lie above another if it is made at high pressure or temperature. DFT can also misrank two forms, as r²SCAN puts rutile above anatase, and hcp Co above bcc."], "values": {"mean_charges_e": {"Hg": 0.45, "Se": -0.45}, "mean_basin_volumes_Å3": {"Hg": 22.2, "Se": 25.1}}, "structure": {"cell": {"a": 5.738}, "sites": [["Hg", "4a", 0, 0, 0], ["Se", "4b", 0.5, 0.5, 0.5]], "relaxed_in": "r²SCAN", "starting_structure": "a calculated one from the Materials Project"}, "ground_state": {"method": "r²SCAN", "program": "our DFT code", "energy_above_hull_meV_per_atom": 144, "magnetic_order": "none"}, "notes_on_the_results": {"notes": ["The remaining notes are on the crystal's structure and ground state.", "The crystal lies 144 meV per atom above another structure of this formula, one from the Materials Project in space group P3_221."]}, "run_times": {"this_property": ["Our DFT code, r²SCAN single point with Bader charges (2 atoms, 16×16×16 k-mesh): 6 s on 4 vCPUs (Intel Xeon)."]}}